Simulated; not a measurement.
{"formula": "Ti3Fe4As4", "space_group": "Pm", "property": "Bader charges", "method": {"name": "r²SCAN, with Bader's analysis of the density", "program": "our DFT code", "known_error": "In our tests on over 100 crystals, our DFT code's and VASP's mean charges of an element differed by 0.01 e in the median, and by about 0.3 e at most, in perchlorates, where our DFT code's match a calculation with all the electrons."}, "notes": ["Sites are numbered by element in the order of the structure's list, and are given only where an element's atoms differ by 0.05 e or more.", "A Bader charge is not an oxidation state: in a salt it's usually smaller, and in an alloy it also counts how the atoms share the space.", "Our own script averages the atoms' charges, and gives any maximum of the density on a bond between two like atoms of a non-metal or metalloid to those atoms.", "Electrons between the atoms, as in an electride, count as an atom's unless the density has a maximum there.", "The remaining notes are on the crystal's structure and ground state.", "r²SCAN puts the magnetic metals Cr, Fe and Co too low in energy beside many of their compounds, so one that has been made can seem unstable, most of all where that element is among its competing phases.", "r²SCAN can give a metal moments that are too large, or that the real one lacks, and can choose the wrong order."], "values": {"mean_charges_e": {"Ti": 1.37, "Fe": 0.17, "As": -1.2}, "charges_of_unlike_sites_e": {"Fe1": 0.24, "Fe2": 0.2, "Fe3": 0.13, "Fe4": 0.12, "As1": -1.11, "As2": -0.98, "As3": -1.25, "As4": -1.47}, "mean_basin_volumes_Å3": {"Ti": 10.4, "Fe": 12.6, "As": 21.3}}, "structure": {"cell": {"a": 6.307, "b": 3.565, "c": 7.43, "beta": 90.82}, "sites": [["Ti", "1a", 0, 0, 0], ["Ti", "1a", 0.4948, 0, 0.15], ["Ti", "1b", 0.6003, 0.5, 0.4958], ["Fe", "1a", 0.4388, 0, 0.7641], ["Fe", "1a", 0.9213, 0, 0.3789], ["Fe", "1b", 0.1846, 0.5, 0.2674], ["Fe", "1b", 0.675, 0.5, 0.872], ["As", "1a", 0.2969, 0, 0.4665], ["As", "1a", 0.8283, 0, 0.6883], ["As", "1b", 0.2873, 0.5, 0.9448], ["As", "1b", 0.7934, 0.5, 0.1843]], "relaxed_in": "r²SCAN", "starting_structure": "a calculated one from the Open Quantum Materials Database"}, "ground_state": {"method": "r²SCAN", "program": "our DFT code", "energy_above_hull_meV_per_atom": 38, "magnetic_order": "antiferromagnetic"}, "run_times": {"this_property": ["Our DFT code, r²SCAN single point with Bader charges (22 atoms, 256 k-points, spin-polarised): 3.0 min on 16 vCPUs (AMD EPYC)."]}}